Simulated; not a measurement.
{"formula": "Ca3PuN4", "space_group": "C2/m", "property": "orbital make-up of the electronic states", "method": {"name": "r²SCAN, with Löwdin's projections of the states", "program": "our DFT code", "known_error": "In our tests on 61 crystals, our DFT code and VASP agreed within 0.05 eV on a centre and 1 point on a share nine times in ten, but another choice of orbitals often changes a share by 10 to 60% of itself, and typically moves a centre by 0.1 eV, or by 0.3 for an early metal's d and 0.7 for a metal's p."}, "notes": ["Our DFT code projects the states on free atoms' orbitals, made orthogonal by Löwdin's method, and our own script averages over energy, so counts and shares are approximate.", "A shell's centre is the mean energy of the middle 80% of its filled states, over all its element's atoms, and its marks are the means around their 10% and 90% points. Its count includes its share of the bonds, so a formally empty shell has one too.", "What a shell has below the lowest energy that is counted, as in the 2s bands of N, O and F, is left out, so its count can be short.", "Energies are from the valence-band top, and states are counted down to −12 eV. A shell may have gaps between its marks, so its centre is a mean and needn't be a level. Weight in a distant band can pull a mark far out, and the centre too.", "In reality the 5f states of Pu are much changed by spin–orbit coupling and by correlation, which are left out, so their figures are only a rough guide.", "The shares of the highest filled and the lowest empty state are means over any states that are degenerate with them. Those within 0.3 eV can differ, since a flatter band nearby can outweigh that state.", "The rest of the states lies in shells that aren't named, such as most elements' outer s, or in no orbital, as between the atoms. Most metals' empty p shells aren't projected on, so their neighbours' counts and shares take in part of that weight.", "The empty d shell of Ca is projected on for the shares, and not for the counts.", "The d shells of Ca and Pu are wide enough to take in part of the neighbours' states, so their weight in the filled states can be too high.", "The remaining notes are on the crystal's structure and ground state.", "A partly filled 5f shell has several states in r²SCAN, and a calculation can end in one that is up to 0.1 eV per atom above the lowest, with another gap and another ranking of the magnetic orders. An order of the 5f electrons can distort a crystal far more here than it really does: in our tests it strained a cubic one by 3.5%.", "r²SCAN puts the filled 5f levels of plutonium too high and the empty ones too low, so the real gap may be much wider than r²SCAN's.", "With spin–orbit coupling a gap in r²SCAN is usually too narrow, so it needn't be nearer the real one than the gap without.", "r²SCAN can choose the wrong magnetic order, or give one to a crystal that really has none."], "caution": "The crystal's structure or ground state is in some doubt; see the notes after the results.", "structure": {"cell": {"a": 10.912, "b": 4.904, "c": 9.748, "beta": 116.52}, "sites": [["Ca", "4i", 0.2505, 0, 0.3778], ["Ca", "4i", 0.2517, 0, 0.8734], ["Ca", "4i", 0.4947, 0, 0.2482], ["Pu", "2a", 0, 0, 0], ["Pu", "2c", 0, 0, 0.5], ["N", "2b", 0, 0.5, 0], ["N", "2d", 0, 0.5, 0.5], ["N", "4i", 0, 0, 0.2789], ["N", "4i", 0.2013, 0, 0.6003], ["N", "4i", 0.2033, 0, 0.1021]], "relaxed_in": "r²SCAN", "starting_structure": "a calculated one, made by putting other elements into a structure from the Materials Project or the Crystallography Open Database and relaxing it with the learned potential PET-OMat"}, "values": {"filled_shells": {"Pu 6d": {"electrons_per_atom": 2.0, "centre_eV": -3.17, "lower_mark_eV": -4.1, "upper_mark_eV": -1.9}, "Pu 5f": {"electrons_per_atom": 5.1, "centre_eV": -1.7, "lower_mark_eV": -2.9, "upper_mark_eV": -0.5}, "N 2p": {"electrons_per_atom": 4.2, "centre_eV": -2.37, "lower_mark_eV": -3.7, "upper_mark_eV": -1.1}}, "shares_within_0.3_eV_of_the_valence_band_top_percent": {"Pu 5f": 58, "N 2p": 30, "Ca 3d": 8, "Pu 6d": 1, "the rest": 3}, "shares_within_0.3_eV_of_the_conduction_band_bottom_percent": {"Pu 5f": 75, "N 2p": 13, "Ca 3d": 7, "Pu 6d": 1, "the rest": 3}, "shares_of_the_highest_filled_state_percent": {"Pu 5f": 47, "N 2p": 36, "Ca 3d": 12, "the rest": 4}, "shares_of_the_lowest_empty_state_percent": {"Pu 5f": 76, "N 2p": 11, "Ca 3d": 7, "Pu 6d": 2, "the rest": 4}, "other_spins_edge_below_the_valence_band_top_eV": 0.59, "other_spins_edge_above_the_conduction_band_bottom_eV": 0.29, "top_and_bottom_have_opposite_spins": true}, "ground_state": {"method": "r²SCAN", "program": "our DFT code", "energy_above_hull_meV_per_atom": 0, "magnetic_order": "ferrimagnetic", "kind_of_order_is_decided_in_this_method": false}, "notes_on_the_results": {"notes": ["The remaining notes are on the crystal's structure and ground state.", "The crystal's relaxation began in space group I4/mmm with 8 atoms in the primitive cell, and didn't keep that symmetry.", "The ground state's moments on plutonium are the spins alone, without the orbital moments that spin–orbit coupling brings. The real moments on plutonium, and their order, may be quite different, or they may vanish."]}, "run_times": {"this_property": ["Our DFT code, r²SCAN single point with density of states, 2 runs (16 atoms, 192 k-points, 23×23×23 k-mesh for the density of states, spin-polarised): 13 to 14 min each on 16 vCPUs (Intel Xeon).", "Of these, the runs added for the analysis of the shells (methods run: r²SCAN) used 3.8 vCPU-hours.", "Of these, the runs added for the analysis of the band edges (methods run: r²SCAN) used 3.5 vCPU-hours.", "A calculation may also rest on runs that weren't added for it."]}}